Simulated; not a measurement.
{"formula": "Ca8PtSn2", "space_group": "C2/m", "property": "optical response and colour of a metal", "method": {"name": "r²SCAN", "program": "dft", "known_error": "In our tests on 21 metals, its reflectance near 633 nm missed the measured one by 4 percentage points in the median, but by 19 to 28 in copper, TiN and AuAl₂, and in an earlier test by 38 in VN."}, "notes": ["The spectrum is that of independent particles, without local fields or spin–orbit coupling. The free electrons' damping isn't calculated, but taken as 0.1 eV. The transitions between bands are smeared by 0.1 eV, and their lifetimes, which would smooth peaks and dips, are left out.", "A reflectance is a flat surface's at normal incidence, and the colour is that of its mirror reflection in daylight. They and ε are means over polarisations. The film is free-standing and has that mean ε, and the sunlight is AM1.5G. The sphere is far smaller than the wavelength, and a value for a range is a mean over photon energy.", "The lowest plasmon is taken as the first energy at which ε₁ rises through zero with an ε₂ under 2, or under 5 if that zero is sharp. The strongest peak of energy loss can lie far higher. Over 8 eV ε₁ often grazes zero, so the plasmon can be many eV wide, and another zero could have counted. Its energy hasn't been tested against measurement."], "structure": {"cell": {"a": 18.846, "b": 5.312, "c": 7.197, "beta": 109.09}, "sites": [["Ca", "4i", 0.0952, 0, 0.4154], ["Ca", "4i", 0.1473, 0, 0.9405], ["Ca", "4i", 0.2941, 0, 0.7183], ["Ca", "4i", 0.4788, 0, 0.2045], ["Pt", "2a", 0, 0, 0], ["Sn", "4i", 0.3161, 0, 0.2949]], "relaxed_in": "r²SCAN", "starting_structure": "a calculated one from the Alexandria database"}, "values": {"unscreened_plasma_energy_of_free_electrons_eV": 1.87, "least_unscreened_plasma_energy_over_polarisations_eV": 1.35, "polarisation_of_plasmon_and_onset": "in the direction in which the crystal conducts best", "lowest_plasmon_eV": 10.89, "interband_onset_eV": null, "reflectance_percent": {"450 nm": 47, "550 nm": 49, "633 nm": 50, "650 nm": 50}, "permittivity_at_633_nm": {"ε1": 0.25, "ε2": 16}, "interband_ε2": {"0.5 eV": 30, "0.75 eV": 29, "1 eV": 25, "1.25 eV": 20, "1.5 eV": 16, "2 eV": 15, "3 eV": 8.1, "5 eV": 4.2}, "colour_CIELAB": {"L*": 76, "a*": 0, "b*": 2, "C*": 2}, "sunlight_absorbed_by_an_opaque_piece_percent": 50, "daylight_through_a_10_nm_film_percent": 33, "width_of_hyperbolic_range_eV": 0.0, "absorption_of_a_small_sphere_in_water_um2_per_um3": {"400 to 700 nm": 23, "700 to 1350 nm": 6.9}, "mean_interband_ε2_from_800_to_2500_nm": 24}, "ground_state": {"method": "r²SCAN", "program": "dft", "energy_above_hull_meV_per_atom": 53, "magnetic_order": "none"}, "notes_on_the_results": {"notes": ["The free electrons' plasma energy is 1.87 eV (2.1 at 5° from c, 2.0 along b and 1.4 nearly perpendicular to the bc plane). The plasmon is given for light polarised in the direction in which the crystal conducts best. That polarisation's ε₁ first rises through zero at 0.46 eV, but with an ε₂ of 28 that is too damped to count as a plasmon. The lowest zero that is sharp, or has little loss, is the plasmon at 10.89 eV.", "Up to 8 eV, the mean ε₂ of the transitions between bands has a local peak of 32 at 0.6 eV. For light polarised in the direction in which the crystal conducts best, the ε₂ of the transitions between bands is already over 1 at 0.3 eV, the lowest energy that is looked at, so no onset is given. A clear window, in which it stays under 1 just above the plasmon, is looked for only where the plasmon lies under 5 eV.", "At 633 nm, by axis, ε is −3.1 + 16i nearly perpendicular to the bc plane, 0.78 + 16i at 5° from c and 3.1 + 16i along b. Depending on the polarisation, the reflectance runs from 47 to 54%, a contrast of 8 points by the unrounded values.", "The absorption of a small sphere of it in water has no strong, clear peak between 0.5 and 5 eV, but rises to 79 μm² per μm³ by 5 eV. The sphere's plasmon needs ε₁ near −3.5 and a small ε₂.", "From 4.81 eV to 5.66 eV, ε₁ is negative for one polarisation and positive for another, and that is the widest of several such stretches. But to count as hyperbolic it has to be larger in size than ε₂ in both, and no such range is 0.05 eV wide. Within that stretch it comes nearest at 5.52 eV, where ε is −1.8 + 4.9i along b and 0.32 + 4.2i along a."]}, "run_times": {"this_property": ["r²SCAN single point with independent-particle optics (11 atoms, 200 k-points, 100-point k-mesh for the optics, 201 bands, k·p interpolation between the k-points): 47 s on 16 vCPUs (AMD EPYC)."]}}